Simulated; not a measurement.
{"formula": "SrPtO3", "space_group": "Cmcm", "property": "relaxed structure and formation energy", "method": {"name": "r²SCAN", "program": "our DFT code", "known_error": "On oxides and halides in our tests, it missed measured formation enthalpies by 0.07 eV per atom and volumes by 1% on average. Its competing phases and elements may have used one too. Put on one zero, their energies agreed within 0.13 meV per atom in nine of ten, but about one magnetic run in fifty ended in another state."}, "notes": ["A learned potential took the relaxation's first steps, and DFT finished it. No distortion of lower symmetry was looked for, except any that an order of spins or orbitals brings, so the crystal may be unstable against one.", "The values with spin–orbit coupling rest on a further run, with no atom moved. All the others leave it out. In our tests on six compounds, our DFT code and VASP differed by 0.01 eV per atom on average in the coupling's effect on the formation energy.", "The hull is built from a list of measured and predicted phases of these elements, in the same method. Most of those were relaxed by a learned potential and then loosely by DFT, which in a few left the potential's cell as it was.", "In our tests the cohesive energies of 22 transition metals missed by 0.4 eV per atom on average, and a compound carries its elements' errors in proportion.", "A label such as O1 counts that element's sites, in the structure's order.", "The formation energy is relative to fcc Sr (ferromagnetic in r²SCAN, unlike the real metal; the moments lower that metal by about 8 meV per Sr atom), fcc Pt and O₂ molecules.", "In our tests on compounds of Rh, Ir, Pd, Pt or Au with oxygen or a halogen, the gap in r²SCAN was typically 30 to 50% narrower than HSE06's, which may itself be too wide."], "values": {"formation_energy_eV_per_atom": -1.721, "energy_above_hull_meV_per_atom": 0, "cohesive_energy_eV_per_atom": 4.92, "band_gap_eV": 1.38, "gap_is_direct": false, "least_direct_gap_eV": 1.42, "density_g_per_cm3": 8.82, "volume_Å3_per_atom": 12.46, "magnetic_order": "none", "formation_energy_with_spin_orbit_eV_per_atom": -1.74, "band_gap_with_spin_orbit_eV": 1.44, "least_direct_gap_with_spin_orbit_eV": 1.48, "dimensions_of_bonding": 3, "is_polar": false, "nearest_neighbours_Å": {"Pt–O": 2.03, "Sr–O": 2.44}, "neighbours": {"Sr": "8 O (2 at 2.44 and 6 at 2.59 Å) [1 more O at 3.30 Å]", "Pt": "6 O (2 at 2.03 and 4 at 2.06 Å) [PtO₆ octahedron, angles 78 to 102°]", "O1": "2 Pt at 2.03 Å (137° apart) and 2 Sr at 2.44 Å", "O2": "2 Pt at 2.06 Å (102° apart) and 3 Sr at 2.59 Å"}, "shortest_distances_of_other_pairs_Å": {"Sr–Pt": 3.18, "Sr–Sr": 3.21, "Pt–Pt": 3.21}, "lowest_mixture_of_other_formulas": [{"formula": "Sr2Pt3O8", "space_group": "C2/m", "share_of_atoms": 0.78, "formation_energy_eV_per_atom": -1.494, "structure_is_from": "Alexandria"}, {"formula": "Sr4PtO6", "space_group": "R-3c", "share_of_atoms": 0.22, "formation_energy_eV_per_atom": -2.488, "structure_is_from": "the Materials Project"}], "energy_above_that_mixture_meV_per_atom": -8}, "structure": {"cell": {"a": 3.206, "b": 10.28, "c": 7.56}, "sites": [["Sr", "4c", 0, 0.2483, 0.25], ["Pt", "4a", 0, 0, 0], ["O", "4c", 0, 0.9275, 0.25], ["O", "8f", 0, 0.3786, 0.5436]], "relaxed_in": "r²SCAN", "before_relaxation": {"source": "a calculated one from the Open Quantum Materials Database", "space_group": "Cmcm", "cell": {"a": 3.23, "b": 10.278, "c": 7.584}, "sites": [["Sr", "4c", 0, 0.2484, 0.25], ["Pt", "4a", 0, 0, 0], ["O", "4c", 0, 0.9255, 0.25], ["O", "8f", 0, 0.3773, 0.5438]]}}, "notes_on_the_results": {"notes": ["Through its 8 O, Sr shares faces with 2 Sr, edges with 4 Sr and 6 Pt, and corners with 4 Pt. Through its 6 O, Pt shares edges with 6 Sr and 2 Pt, and corners with 4 Sr and 2 Pt (Pt–O–Pt 137°).", "Learned potentials relaxed some other structures of this formula and put them higher, and DFT didn't calculate them. The nearest is in space group Pm-3m, and is estimated to lie about 215 meV per atom higher.", "The relaxed crystal is itself among the listed phases, one built by analogy with a form of CaPtO₃.", "No moments survive from a start with parallel spins.", "The band gap is indirect, from a point near k = (0.44, 1, 0) to a point near k = (0.37, 1, 0.29). At their nearest, the two edges' k-points lie 0.28 Å⁻¹ apart. The least direct gap lies at a point near k = (0.41, 1, 0). Here k is in the reciprocal axes of the conventional cell."]}, "run_times": {"relaxation_and_ground_state": ["The learned potential PET-MAD, first guess at the structure, which DFT may not use (10 atoms): 15 s on 4 vCPUs (AMD EPYC).", "Our DFT code, r²SCAN single point, 3 runs (10 atoms): from 7 s (48 k-points) to 11 s (288 k-points) on 4 vCPUs (AMD EPYC), summing to 27 s.", "Our DFT code, r²SCAN relaxation (10 atoms, 80 k-points, 5 steps): 8 s on 4 vCPUs (AMD EPYC).", "Our DFT code, r²SCAN single point with band energies, 3 runs (10 atoms, 80 k-points): from 6 s (bands at 22 k-points) to 14 s (bands at 101 k-points) on 4 vCPUs (AMD EPYC), summing to 27 s.", "Our DFT code, r²SCAN+SOC single point with band energies (10 atoms, 48 k-points, bands at 14 k-points): 17 s on 4 vCPUs (AMD EPYC).", "Together these used 6.3 vCPU-minutes."]}}